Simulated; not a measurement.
{"formula": "K3YIn2O6", "space_group": "C2/m", "property": "orbital make-up of the electronic states", "method": {"name": "r²SCAN, with Löwdin's projections of the states", "program": "our DFT code", "known_error": "In our tests on 61 crystals, our DFT code and VASP agreed within 0.05 eV on a centre and 1 point on a share nine times in ten, but another choice of orbitals often changes a share by 10 to 60% of itself, and typically moves a centre by 0.1 eV, or by 0.3 for an early metal's d and 0.7 for a metal's p."}, "notes": ["Our DFT code projects the states on free atoms' orbitals, made orthogonal by Löwdin's method, and our own script averages over energy, so counts and shares are approximate.", "A shell's centre is the mean energy of the middle 80% of its filled states, over all its element's atoms, and its marks are the means around their 10% and 90% points. Its count includes its share of the bonds, so a formally empty shell has one too.", "What a shell has below the lowest energy that is counted, as in the 2s bands of N, O and F, is left out, so its count can be short.", "Energies are from the valence-band top, and states are counted down to −12 eV, or −17 for K 3p and In 5s. A shell may have gaps between its marks, so its centre is a mean and needn't be a level. Weight in a distant band can pull a mark far out, and the centre too.", "The shares of the highest filled and the lowest empty state are means over any states that are degenerate with them. Those within 0.3 eV can differ, since a flatter band nearby can outweigh that state.", "The d shell of Y is wide enough to take in part of the neighbours' states, so its weight in the filled states can be too high.", "These states are calculated without spin–orbit coupling, which would split In 5p.", "The remaining notes are on the crystal's structure and ground state.", "The gap in r²SCAN is typically 20 to 30% too narrow, by our tests."], "caution": "Some of these results are doubtful; see the notes after them.", "structure": {"cell": {"a": 5.805, "b": 10.055, "c": 6.46, "beta": 107.4}, "sites": [["K", "2a", 0, 0, 0], ["K", "4g", 0, 0.331, 0], ["Y", "2d", 0, 0.5, 0.5], ["In", "4h", 0, 0.1666, 0.5], ["O", "4i", 0.2214, 0, 0.688], ["O", "8j", 0.233, 0.3295, 0.6874]], "relaxed_in": "r²SCAN", "starting_structure": "a calculated one from the Alexandria database"}, "values": {"filled_shells": {"K 3p": {"electrons_per_atom": 6.0, "centre_eV": -12.13, "lower_mark_eV": -12.7, "upper_mark_eV": -11.8}, "Y 4d": {"electrons_per_atom": 1.2, "centre_eV": -2.07, "lower_mark_eV": -4.1, "upper_mark_eV": -0.8}, "In 5s": {"electrons_per_atom": 0.6, "centre_eV": -4.06, "lower_mark_eV": -10.1, "upper_mark_eV": -3.6}, "In 5p": {"electrons_per_atom": 0.7, "centre_eV": -2.21, "lower_mark_eV": -2.8, "upper_mark_eV": -1.2}, "O 2p": {"electrons_per_atom": 5.1, "centre_eV": -1.15, "lower_mark_eV": -3.1, "upper_mark_eV": -0.2}}, "shares_within_0.3_eV_of_the_valence_band_top_percent": {"O 2p": 95, "Y 4d": 1, "the rest": 5}, "shares_within_0.3_eV_of_the_conduction_band_bottom_percent": {"In 5s": 20, "O 2p": 11, "Y 4d": 5, "the rest": 64}, "shares_of_the_highest_filled_state_percent": {"O 2p": 96, "the rest": 4}, "shares_of_the_lowest_empty_state_percent": {"In 5s": 20, "O 2p": 7, "Y 4d": 4, "the rest": 69}}, "ground_state": {"method": "r²SCAN", "program": "our DFT code", "energy_above_hull_meV_per_atom": 23, "magnetic_order": "none"}, "notes_on_the_results": {"notes": ["The highest energy at which K 3p holds most of the states is −11.77 eV, with no empty range between that and the next filled states.", "The rest of the states lies in shells that aren't named, such as most elements' outer s, or in no orbital, as between the atoms. At the conduction-band bottom it is so large that the named shells are a poor description. Most metals' empty p shells aren't projected on, so their neighbours' counts and shares take in part of that weight."]}, "run_times": {"this_property": ["Our DFT code, r²SCAN single point with density of states (12 atoms, 100 k-points, 1,296-point k-mesh for the density of states): 32 s on 16 vCPUs (Intel Xeon)."]}}